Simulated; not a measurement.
{"formula": "Th3PN3", "space_group": "R-3", "property": "spin–orbit splittings at the band edges", "method": {"name": "r²SCAN with spin–orbit coupling", "program": "dft", "known_error": "In our tests on 11 semiconductors with no atom heavier than tellurium, r²SCAN's split-off energies were typically 5% under the measured ones (in Carrier and Wei, arXiv:cond-mat/0403409), while its gaps are usually too narrow, and its spin splittings have had only one test against measurement (Sakano et al., arXiv:1205.3005)."}, "notes": ["The bands, and so the gap, were made self-consistent with spin–orbit coupling, with no atom moved.", "The crystal has an inversion, which with time reversal keeps every level twofold, so no band's spins are split.", "Coordinates of k are in the reciprocal axes of the conventional cell."], "values": {"r²SCAN_gap_without_the_coupling_eV": 0.68, "r²SCAN_gap_with_the_coupling_eV": 0.68, "valence_top_at": "near k = (0, 0, 0.5)", "conduction_bottom_at": "Γ", "valence_spin_splitting_meV": 0, "valence_spin_splitting_coefficient_α_eV_Å": 0, "conduction_spin_splitting_meV": 0, "conduction_spin_splitting_coefficient_α_eV_Å": 0}, "structure": {"cell": {"a": 6.986, "c": 21.035}, "sites": [["Th", "18f", 0.0036, 0.3545, 0.4028], ["P", "6c", 0, 0, 0.1668], ["N", "18f", 0.0087, 0.3213, 0.6231]], "relaxed_in": "r²SCAN", "starting_structure": "a calculated one from the Alexandria database"}, "ground_state": {"method": "r²SCAN", "program": "dft", "energy_above_hull_meV_per_atom": 22, "magnetic_order": "none"}, "notes_on_the_results": {"notes": ["Without the coupling, neither edge is a threefold level that lies clear of the other bands, so no split-off energy is given.", "The remaining notes are on the crystal's structure and ground state.", "At its size, the gap in r²SCAN is typically 20 to 40% too narrow, by our tests, and can be under half the real one."]}, "run_times": {"this_property": ["r²SCAN+SOC single point with band energies (14 atoms, 4×4×4 k-mesh, with a search for the band edges over many further k-points): 15 s on 16 vCPUs (AMD EPYC)."]}}